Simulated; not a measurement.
{"title": "the first reaction of OH• near the Si–Si back bond of (*Si)₂Si(OH)₂, on Si(111), with one H on each top Si atom (after 1 H₂O)", "sort": "an etchant's first reaction at a bond", "process": "chemical etching, by neutral molecules or atoms in a vacuum, with no ions, light or solvent", "equation": "the surface + OH(g) → OH (on its neighbour Si43 and a further Si47), with the surface's Si43–Si47 parted", "notation": "A star marks an atom that is bound to the rest of the solid, a dot a dangling bond, and (g) one molecule or atom in the gas.", "surface": "Si(111), with one H on each top Si atom. On the reacting Si atom, OH took the place of H. The surface had already been through (*Si)₃Si(OH) + H₂O(g) → (*Si)₂Si(OH)₂ + *SiH. Each earlier step gave the lowest such product that a search found, whatever its barrier.", "molecules": ["OH, hydroxyl radical"], "method": {"slab": "The slab was cut from the bulk crystal, with 3 bilayers and an H-capped back. The lowest bilayer and its H are held. For this record DFT relaxed all but the 27 held atoms of the slab's 76 (Si₅₄H₂₀O₂), in a periodic cell of 11.53 by 11.53 Å at 120° (1.15 nm²) that is 25 Å high.", "dft": "Plane-wave PAW DFT, with a cutoff of 540 eV (around which the plane waves fade out), a 2×2 mesh of k-points shifted from Γ by 0.5 and 0.5 of a step, Gaussian smearing of 0.01 eV and a dipole correction. Each gas is one molecule in a box, at the same cutoff. Structures were converged on r²SCAN+rVV10's own forces, to 0.03 eV/Å unless a doubt says otherwise, by our optimiser, in which a learned potential only chooses the next point. Each energy is then a single point with a search for lower electronic states, magnetic ones included. The values in HSE06-D3(BJ), rev-vdW-DF2 and RPBE are such single points on r²SCAN+rVV10's structures, and not those methods' own minima or saddles. RPBE has no dispersion term, so can put a state that dispersion binds, as it does a large adsorbed molecule, far too high.", "search": "Paths were searched with the potential PET-MAD (PET-MAD-S 1.6, learned from r²SCAN without spin), with D3(BJ) added. From 3 choices of reacting atoms it relaxed 112 poses with the bonds half made, tried to climb from 16 of them to saddles, and drove the bonds from 26 other starts, and found 9 paths, repeats included. The choices were of these sorts: at the reacting atom; at its neighbour. 4 of the lowest paths were then tried in DFT. The record gives one that runs downhill from the gas if there is one, and otherwise the lowest, preferring those without side reactions. Each saddle has a negative curvature in DFT, and was followed down on both sides. A lower path, or another reaction altogether, may exist. Any barrier between the gas and the path's start wasn't searched for in DFT. Beside those counts, a second search from 40 new starts, with another learned potential, offered DFT one further path. Paths that begin after some other reaction were refused. That was so for 2 of the first search's tries, so another reaction may come first.", "clusters": "A value “on a cluster” is the slab's in HSE06-D3(BJ), plus the named method's less HSE06-D3(BJ)'s on H17OSi7, which is cut from each structure around the reacting atoms, with H on its 14 cut bonds. A gas is its own cluster. Those runs are the DFT code's, all-electron and scalar-relativistic, with the functionals in x2c-TZVPPall with added diffuse functions, and with no counterpoise correction. CCSD(T) is on restricted Hartree–Fock orbitals, with a frozen core and frozen natural orbitals, in x2c-TZVPPall, and MP2 adds the step to x2c-QZVPPall with diffuse functions, without extrapolating. Whatever the cluster leaves out, such as most of a molecule's binding by dispersion, stays the hybrid's.", "zero_point_terms": "They are harmonic, from the vibrations of 9 atoms at and around the reacting bonds, with all the others held.", "warnings": "The optimiser's points go through the program's interface for dynamics, which can warn of a trajectory's energy whenever the search jumps to an unrelated structure. A real change of electronic state at a given structure shows against its single point, and is then listed as a doubt."}, "known_errors": ["For five abstractions of H from silanes and germane by H or Br atoms in the gas, whose measured activation energies are 0.03 to 0.22 eV, r²SCAN+rVV10 and HSE06-D3(BJ) gave no barrier, and CCSD(T) on r²SCAN+rVV10's paths was 67% too low, so all missed our mark. The highest step of one atom's removal didn't predict the measured activation energies of eight whole etches of Si and SiO₂, and missed our mark. Three of those, all by halogens or their atoms, had a stage for which no path to a stable product was found, and the other five were off by 0.8 eV on average (about 80%).", "In a random 44 steps with a whole barrier, a harder search from another seed moved that by a mean 0.04 eV (3%), and lowered no highest saddle by over 0.05 eV, but in two it found only a barrier 0.3 or 0.5 eV (5 or 48%) higher. Of eight with a partial or stray path, it lowered one by 1.05 eV (75% of those barriers' mean). Of 11 with no barrier, it gave a saddle in one. ", "Energies are electronic ones, extrapolated to no smearing, with no zero-point, thermal or entropy terms and no spin–orbit coupling. They hold for this slab and coverage, and the slab's size wasn't varied for this case.", "A surface that earlier steps prepared may not be in its lowest form. ", "Only this bond was searched, so the etchant may react more easily at another. "], "doubts": ["Semilocal DFT spreads an unpaired electron too widely, which usually lowers a radical's barriers, and can remove them.", "Some of these results are doubtful; see the notes after them."], "reacting_bonds": {"mechanism_searched": "A search for the cleavage of just this bond found no path from the whole etchant and surface. So this one asked only for the radical's binding to either of its atoms, and the equation tells what followed. A further try then did find a path for that cleavage, which has a record of its own.", "how_the_search_began": "at its neighbour", "bonds_to_form": ["Si43–O77"]}, "outcome": "Two saddles were found on the path.", "values": [{"quantity": "barrier", "definition": "The energy of saddle 2 less that of intermediate 1. It's the path's largest rise from a minimum to a later saddle. Each method takes its own largest such value, among the sound states that it calculated, so in rev-vdW-DF2 and RPBE it's from the path's start to saddle 2.", "eV": {"r²SCAN+rVV10": 0.27, "CCSD(T) on a cluster": null, "HSE06-D3(BJ)": 0.34, "rev-vdW-DF2": 0.33, "RPBE": 0.51, "ωB97M-V on a cluster": null}, "agreement": "The slab's 3 methods with dispersion span 0.07 eV, or 26% of r²SCAN+rVV10's value.", "zero_point_term_to_add_eV": {"r²SCAN+rVV10": 0.0}}, {"quantity": "saddle's energy from the gas", "definition": "The energy of saddle 2 less that of the reactants apart. It's negative where the saddle lies below the gas's level.", "eV": {"r²SCAN+rVV10": -1.78, "CCSD(T) on a cluster": null, "HSE06-D3(BJ)": -1.62, "rev-vdW-DF2": -1.99, "RPBE": -1.28, "ωB97M-V on a cluster": null}, "agreement": "The slab's 3 methods with dispersion agree on the sign, and span 0.37 eV, or 21% of r²SCAN+rVV10's value. RPBE, without dispersion, has the same sign as r²SCAN+rVV10.", "zero_point_term_to_add_eV": {"r²SCAN+rVV10": 0.14}}, {"quantity": "reverse barrier", "definition": "The energy of saddle 1 less that of intermediate 1. It's the largest such rise on the way back from the path's end. Each method takes its own largest such value, among the sound states that it calculated, so in rev-vdW-DF2 it's from the path's end to saddle 2.", "eV": {"r²SCAN+rVV10": 0.03, "CCSD(T) on a cluster": 0.07, "HSE06-D3(BJ)": 0.06, "rev-vdW-DF2": 0.01, "RPBE": -0.01, "ωB97M-V on a cluster": 0.07}, "agreement": "The slab's 3 methods with dispersion span 0.05 eV.", "zero_point_term_to_add_eV": {"r²SCAN+rVV10": -0.02}}, {"quantity": "largest rise", "definition": "Each method's own largest rise from one state to a later one, between the reactants and the products, among the states that it calculated. In r²SCAN+rVV10 it's from intermediate 1 to saddle 2.", "eV": {"r²SCAN+rVV10": 0.27, "CCSD(T) on a cluster": null, "HSE06-D3(BJ)": 0.34, "rev-vdW-DF2": 0.33, "RPBE": 0.58, "ωB97M-V on a cluster": null}, "agreement": "The slab's 3 methods with dispersion span 0.07 eV, or 26% of r²SCAN+rVV10's value.", "zero_point_term_to_add_eV": {"r²SCAN+rVV10": 0.0}}, {"quantity": "reaction energy", "definition": "The energy of the path's end less that of the reactants apart. It's negative where the step releases energy. The product is the minimum in which this path ends, and may not be the lowest.", "eV": {"r²SCAN+rVV10": -1.81, "CCSD(T) on a cluster": null, "HSE06-D3(BJ)": -1.68, "rev-vdW-DF2": -2.0, "RPBE": -1.2, "ωB97M-V on a cluster": null}, "agreement": "The slab's 3 methods with dispersion agree on the sign, and span 0.32 eV, or 18% of r²SCAN+rVV10's value. RPBE, without dispersion, has the same sign as r²SCAN+rVV10.", "zero_point_term_to_add_eV": {"r²SCAN+rVV10": 0.17}}], "notes": ["In the potential, 2 of the 9 paths that were found reached the product with no saddle.", "CCSD(T) on a cluster gave no energy for the path's start, saddle 2 and the path's end. A closed shell or a doublet on the cluster can't stand for the slab's spin.", "HSE06-D3(BJ)'s values, and those on a cluster that build on them, are less sure, since the program warned of saddle 1 (dispersion reference change).", "RPBE's values are less sure, since the program warned of intermediate 1 (changed spin).", "ωB97M-V on a cluster gave no energy for the path's start, saddle 2 and the path's end. A closed shell or a doublet on the cluster can't stand for the slab's spin."], "states": {"about": "All of these are r²SCAN+rVV10's, unless a key names another method. An atom's number is its place in the cell, and a bonded neighbour is any atom within about 1.3 times the sum of the covalent radii, which at a saddle can be a mere contact. Energies count from the surface before the step, with any arriving gas far away. An imaginary wavenumber is from DFT's curvature along a direction that the optimiser's model gave, so its size is a lower limit. Stiff vibrations are the harmonic ones above 1300 cm⁻¹, of the atoms around the reacting bonds alone. Bader's charges are left out where their basins were doubtful, and on a slab with covalent bonds between like atoms, where their signs can mislead. Löwdin's are on another scale, and are too positive by the electrons that their orbitals miss, as their mean shows. Atoms' moments are Hirshfeld's. A slab's gap and edges are those of the whole thin slab at its k-points, surface states and underside included, so they aren't the material's own. Those points omit Γ, so they can overstate even the slab's gap, and serve only to compare states. Where a molecule has no bound empty level, its LUMO is a state of its box. The dipole is the whole cell's, and is positive where its positive end is on top.", "in_order": [{"state": "the surface before the step", "is": "a minimum", "stiff_vibrations_per_cm": [2137, 2146], "bonded_neighbours_Å": {"Si43": "Si52 2.34, Si47 2.35, Si46 2.38, Si28 2.39"}, "loewdin_charges_e": {"Si43": -0.06, "mean of all atoms": 0.04}, "gap_eV": {"r²SCAN+rVV10": 1.48, "HSE06-D3(BJ)": 1.9}, "band_edges_from_the_vacuum_eV": {"r²SCAN+rVV10": {"highest_filled": -4.96, "lowest_empty": -3.48}, "HSE06-D3(BJ)": {"highest_filled": -5.21, "lowest_empty": -3.31}}, "dipole_e_Å": 0.07}, {"state": "the arriving gas", "is": "a molecule of HO", "stiff_vibrations_per_cm": [3717], "bonded_neighbours_Å": {"O77": "H78 0.97"}, "loewdin_charges_e": {"O77": -0.36, "mean of all atoms": 0.04}, "moments_muB": {"molecule": 1.0, "O77": 0.96}, "homo_lumo_gap_eV": {"r²SCAN+rVV10": 2.34, "HSE06-D3(BJ)": 4.1}}, {"state": "the path's start", "is": "a minimum", "energy_eV": -2.05, "lengths_Å": {"Si43–O77": 2.77}, "stiff_vibrations_per_cm": [1966, 2135, 3763], "bonded_neighbours_Å": {"Si43": "Si52 2.35, Si28 2.36, Si46 2.37, Si47 2.66", "O77": "H78 0.97, Si47 1.70"}, "loewdin_charges_e": {"Si43": -0.06, "O77": -0.77, "mean of all atoms": 0.04}, "gap_eV": {"r²SCAN+rVV10": 0.0, "HSE06-D3(BJ)": 0.0}, "dipole_e_Å": 0.19, "other_bonds_since_the_reactants": "Si47–O77 formed"}, {"state": "saddle 1", "is": "a saddle", "energy_eV": -2.02, "lengths_Å": {"Si43–O77": 2.71}, "imaginary_wavenumber_per_cm": 88, "stiff_vibrations_per_cm": [2090, 2163, 3776], "bonded_neighbours_Å": {"Si43": "Si52 2.32, Si28 2.36, Si46 2.36", "O77": "H78 0.96, Si47 1.67"}, "loewdin_charges_e": {"Si43": -0.01, "O77": -0.72, "mean of all atoms": 0.04}, "moments_muB": {"cell": 1.0, "Si43": 0.42}, "gap_eV": {"r²SCAN+rVV10": 0.58, "HSE06-D3(BJ)": 0.89}, "dipole_e_Å": 0.09, "other_bonds_since_the_reactants": "Si47–O77 formed, and Si43–Si47 parted"}, {"state": "intermediate 1", "is": "a minimum", "energy_eV": -2.05, "lengths_Å": {"Si43–O77": 2.76}, "stiff_vibrations_per_cm": [2116, 2170, 3657], "bonded_neighbours_Å": {"Si43": "Si52 2.32, Si28 2.35, Si46 2.35", "O77": "H78 0.97, Si47 1.66"}, "loewdin_charges_e": {"Si43": -0.03, "O77": -0.72, "mean of all atoms": 0.04}, "moments_muB": {"cell": 1.0, "Si43": 0.45}, "gap_eV": {"r²SCAN+rVV10": 0.7, "HSE06-D3(BJ)": 1.02}, "dipole_e_Å": 0.03, "other_bonds_since_the_reactants": "Si47–O77 formed, and Si43–Si47 parted"}, {"state": "saddle 2", "is": "a saddle", "energy_eV": -1.78, "lengths_Å": {"Si43–O77": 1.92}, "imaginary_wavenumber_per_cm": 202, "stiff_vibrations_per_cm": [2152, 2169, 3197], "bonded_neighbours_Å": {"Si43": "O77 1.92, Si52 2.29, Si46 2.35, Si28 2.39", "O77": "H78 0.99, Si47 1.73, Si43 1.92"}, "loewdin_charges_e": {"Si43": 0.22, "O77": -0.67, "mean of all atoms": 0.04}, "moments_muB": {"cell": 1.0, "Si43": 0.2}, "gap_eV": {"r²SCAN+rVV10": 0.1, "HSE06-D3(BJ)": 0.21}, "dipole_e_Å": 0.26, "other_bonds_since_the_reactants": "Si47–O77 formed, and Si43–Si47 parted"}, {"state": "the path's end", "is": "a minimum", "energy_eV": -1.81, "lengths_Å": {"Si43–O77": 1.8}, "stiff_vibrations_per_cm": [1341, 2150, 2167, 2757], "bonded_neighbours_Å": {"Si43": "O77 1.80, Si52 2.29, Si46 2.36, Si28 2.40", "O77": "H78 1.02, Si47 1.74, Si43 1.80"}, "loewdin_charges_e": {"Si43": 0.37, "O77": -0.66, "mean of all atoms": 0.04}, "gap_eV": {"r²SCAN+rVV10": 0.0, "HSE06-D3(BJ)": 0.0}, "dipole_e_Å": 0.41, "other_bonds_since_the_reactants": "Si47–O77 formed, and Si43–Si47 parted"}]}, "structures": {"about": "Positions in Å of the reacting groups and the atoms that hold them, with the vacuum along +z. The minima and saddles are r²SCAN+rVV10's. The slab is periodic in its plane, so two bonded atoms may be printed a cell apart.", "the path's start": "Si28 1.95 5.54 11.47; Si43 1.87 5.59 13.83; Si46 3.28 4.20 15.13; Si47 1.83 7.97 15.01; Si52 -0.10 4.48 14.49; O77 1.71 6.85 16.29; H78 1.68 7.31 17.14", "saddle 1": "Si28 1.95 5.52 11.47; Si43 1.84 5.53 13.82; Si46 3.24 4.19 15.16; Si47 1.87 8.26 15.07; Si52 -0.12 4.48 14.51; O77 1.76 6.97 16.13; H78 2.57 6.73 16.59", "saddle 2": "Si28 1.95 5.55 11.54; Si43 1.78 5.33 13.91; Si46 3.23 3.99 15.18; Si47 1.93 8.31 14.84; Si52 -0.21 4.40 14.55; O77 2.05 6.65 15.28; H78 2.88 6.39 15.77", "the path's end": "Si28 1.95 5.55 11.49; Si43 1.80 5.18 13.85; Si46 3.25 3.86 15.16; Si47 1.96 8.25 14.73; Si52 -0.23 4.36 14.55; O77 2.19 6.54 14.96; H78 2.99 6.24 15.51"}, "notes_on_the_results": {"doubts": ["By intermediate 1, Si43–Si47 parted too. The search didn't ask for that, and the energies include it.", "Another proposed path, which might be lower, came to nothing in DFT. It reacted in another way first.", "One of the potential's lowest adsorbed complexes reacted as DFT relaxed it, by this step or another, so there may be a way with no barrier.", "In the path's start and the path's end the total moment doesn't fit the number of electrons, since levels are partly filled over the k-points. That is no true spin state of one reacting site.", "The single point of saddle 1, whose energy is the one used, lies 0.08 eV below the run that made its structure, so the two are probably in different electronic states.", "The program warned of the electronic state or energy of saddle 1 (changed spin).", "The program warned of the electronic state or energy of intermediate 1 (changed spin)."]}, "run_times": ["relaxations with the learned potential PET-MAD and D3(BJ), 2 runs (73 to 76 atoms): 78 to 123 s each on 8 vCPUs (AMD EPYC, Intel Xeon).", "r²SCAN+rVV10 relaxation, with the learned potential PET-MAD choosing the steps, 16 runs (73 to 78 atoms): 27 to 1,359 s each on 16 vCPUs (AMD EPYC, AMD EPYC 9755, Intel Xeon).", "r²SCAN+rVV10 single point, with a search for lower electronic states, 23 runs (73 to 78 atoms): 36 to 341 s each on 16 vCPUs (AMD EPYC, Intel Xeon, Intel Xeon 6975P-C).", "search for the lowest product with the learned potential PET-MAD and D3(BJ), 2 runs (76 to 78 atoms): 187 to 442 s each on 16 vCPUs (AMD EPYC, Intel Xeon).", "r²SCAN+rVV10 relaxation of a molecule in the DFT code, with the learned potential PET-MAD choosing the steps, 2 runs (2 to 3 atoms): 9 to 37 s each on 8 vCPUs (AMD EPYC).", "r²SCAN+rVV10 single point of a molecule in the DFT code, with a search for lower electronic states, 2 runs (2 to 3 atoms): 13 to 32 s each on 8 vCPUs (AMD EPYC, Intel Xeon).", "search for the step's paths with the learned potential PET-MAD and D3(BJ), 2 runs (78 atoms): 2,852 to 3,397 s each on 16 vCPUs (AMD EPYC).", "starts for a second search with the learned potential PET-MAD and D3(BJ), 2 runs (78 atoms): 148 to 301 s each on 8 vCPUs (AMD EPYC).", "searches for saddles and their ends with a learned potential, and not DFT, 2 runs (78 atoms): 234 to 388 s each on one shared H100.", "rev-vdW-DF2 single point of a molecule in the DFT code, with a search for lower electronic states (2 atoms): 16 s on 8 vCPUs (AMD EPYC).", "RPBE single point of a molecule in the DFT code, with a search for lower electronic states (2 atoms): 13 s on 8 vCPUs (Intel Xeon).", "HSE06-D3(BJ) single point of a molecule in the DFT code, with a search for lower electronic states (2 atoms): 14 s on 8 vCPUs (Intel Xeon).", "rev-vdW-DF2 single point, with a search for lower electronic states, 5 runs (76 to 78 atoms): 36 to 92 s each on 16 vCPUs (AMD EPYC).", "RPBE single point, with a search for lower electronic states, 5 runs (76 to 78 atoms): 29 to 161 s each on 16 vCPUs (AMD EPYC, Intel Xeon).", "HSE06-D3(BJ) single point, with a search for lower electronic states (76 atoms): 14 s on one H200.", "HSE06-D3(BJ) single point, with a search for lower electronic states, 3 runs (78 atoms): 15 to 17 s each on one H100.", "r²SCAN+rVV10 force constants by finite differences in the DFT code, 10 runs (76 to 78 atoms): 262 to 3,009 s each on 16 vCPUs (AMD EPYC, Intel Xeon).", "r²SCAN+rVV10 force constants by finite differences in the DFT code (2 atoms): 70 s on 8 vCPUs (AMD EPYC).", "single points on a second search's paths with the learned potential PET-MAD and D3(BJ) (78 atoms): 47 s on 4 vCPUs (AMD EPYC).", "r²SCAN+rVV10 search for saddles and their ends in the DFT code, with the learned potential PET-MAD choosing the steps, 2 runs (78 atoms): 13,083 to 23,066 s each on 16 vCPUs (Intel Xeon).", "rev-vdW-DF2 single points on 5 structures in the DFT code, with a search for lower electronic states (78 atoms): 406 s on 16 vCPUs (AMD EPYC).", "RPBE single points on 5 structures in the DFT code, with a search for lower electronic states (78 atoms): 284 s on 16 vCPUs (AMD EPYC).", "HSE06-D3(BJ) single points on 5 structures in the DFT code, with a search for lower electronic states (78 atoms): 109 s on one H100.", "single points of a molecule or a capped cluster in HSE06-D3(BJ), ωB97M-V, r²SCAN+rVV10, in a triple-zeta basis, in the DFT code, 7 runs (2 to 25 atoms): 5 to 149 s each on 8 vCPUs (AMD EPYC, AMD EPYC 9755, Intel Xeon).", "CCSD(T) of a molecule or a capped cluster in a triple-zeta basis, with MP2 in a quadruple-zeta one, in the DFT code, 6 runs (22 to 25 atoms): 140 to 1,579 s each on 16 vCPUs (AMD EPYC, Intel Xeon).", "CCSD(T) of a molecule or a capped cluster in a triple-zeta basis, with MP2 in a quadruple-zeta one, in the DFT code (2 atoms): 11 s on 8 vCPUs (Intel Xeon).", "search for open lines to the bond with the learned potential PET-MAD and D3(BJ) (78 atoms): 469 s on 16 vCPUs (Intel Xeon).", "r²SCAN+rVV10 search for a direct attack in the DFT code, with the learned potential PET-MAD choosing the steps, 5 runs (78 atoms): 1,301 to 2,523 s each on 16 vCPUs (AMD EPYC, Intel Xeon).", "first guesses at the step's saddles with the learned potential PET-MAD and D3(BJ) (78 atoms): 205 s on 16 vCPUs (AMD EPYC).", "relaxations with a learned potential, and not DFT (78 atoms): 23 s on one shared H100.", "checks of the proposed structures with the learned potential PET-MAD and D3(BJ) (78 atoms): 19 s on 8 vCPUs (AMD EPYC).", "search for an intact product with the learned potential PET-MAD and D3(BJ) (78 atoms): 382 s on 16 vCPUs (AMD EPYC).", "HSE06-D3(BJ) single point, with a search for lower electronic states (76 atoms): 305 s on 16 vCPUs (AMD EPYC)."]}